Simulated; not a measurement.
{"formula": "PtRhTe3", "space_group": "R-3m", "property": "optical response and colour of a metal", "method": {"name": "r²SCAN+rVV10", "program": "dft", "known_error": "In our tests on 21 metals, its reflectance near 633 nm missed the measured one by 4 percentage points in the median, but by 19 to 28 in copper, TiN and AuAl₂, and in an earlier test by 38 in VN."}, "notes": ["The spectrum is that of independent particles, without local fields or spin–orbit coupling. The free electrons' damping isn't calculated, but taken as 0.1 eV. The transitions between bands are smeared by 0.1 eV, and their lifetimes, which would smooth peaks and dips, are left out.", "A reflectance is a flat surface's at normal incidence, and the colour is that of its mirror reflection in daylight. They and ε are means over polarisations. The film is free-standing and has that mean ε, and the sunlight is AM1.5G. The sphere is far smaller than the wavelength, and a value for a range is a mean over photon energy. The dip is the lowest clear local minimum from 390 to 750 nm, and its place is only rough.", "Local fields would change ε most for light polarised perpendicular to its layers.", "The lowest plasmon is taken as the first energy at which ε₁ rises through zero with an ε₂ under 2, or under 5 if that zero is sharp. The strongest peak of energy loss can lie far higher. Over 8 eV ε₁ often grazes zero, so the plasmon can be many eV wide, and another zero could have counted. Its energy hasn't been tested against measurement."], "structure": {"cell": {"a": 3.945, "c": 52.447}, "sites": [["Pt", "6c", 0, 0, 0.1526], ["Rh", "6c", 0, 0, 0.0511], ["Te", "6c", 0, 0, 0.2566], ["Te", "6c", 0, 0, 0.3583], ["Te", "6c", 0, 0, 0.462]], "relaxed_in": "r²SCAN+rVV10", "starting_structure": "a calculated one, made by putting other elements into a structure from the Materials Project or the Crystallography Open Database and relaxing it with the learned potential PET-OMat"}, "values": {"unscreened_plasma_energy_of_free_electrons_eV": 4.67, "least_unscreened_plasma_energy_over_polarisations_eV": 3.28, "polarisation_of_plasmon_and_onset": "across c", "lowest_plasmon_eV": 18.94, "interband_onset_eV": null, "reflectance_percent": {"450 nm": 59, "550 nm": 56, "633 nm": 54, "650 nm": 54}, "permittivity_at_633_nm": {"ε1": -1.3, "ε2": 19}, "dip_in_reflectance": {"wavelength_nm": 690, "reflectance_percent": 54}, "interband_ε2": {"0.5 eV": 66, "0.75 eV": 38, "1 eV": 22, "1.25 eV": 19, "1.5 eV": 20, "2 eV": 19, "3 eV": 11, "5 eV": 6.2}, "plasmonic_quality_−ε1/ε2_at_633_nm": 0.07, "colour_CIELAB": {"L*": 80, "a*": -1, "b*": -3, "C*": 3}, "sunlight_absorbed_by_an_opaque_piece_percent": 38, "daylight_through_a_10_nm_film_percent": 22, "width_of_hyperbolic_range_eV": 0.0, "absorption_of_a_small_sphere_in_water_um2_per_um3": {"400 to 700 nm": 16, "700 to 1350 nm": 6.2}, "mean_interband_ε2_from_800_to_2500_nm": 29}, "ground_state": {"method": "r²SCAN+rVV10", "program": "dft", "energy_above_hull_meV_per_atom": 30, "magnetic_order": "none"}, "notes_on_the_results": {"notes": ["The free electrons' plasma energy is 4.67 eV (5.2 across c and 3.3 along c). The plasmon is given for light polarised across c, where the crystal conducts best. That polarisation's ε₁ first rises through zero at 4.94 eV, but with an ε₂ of 5.0 that is too damped to count as a plasmon. The lowest zero that is sharp, or has little loss, is the plasmon at 18.94 eV.", "For light polarised across c, the ε₂ of the transitions between bands is already over 1 at 0.3 eV, the lowest energy that is looked at, so no onset is given. A clear window, in which it stays under 1 just above the plasmon, is looked for only where the plasmon lies under 5 eV.", "At 633 nm, by axis, ε is −4.2 + 21i across c and 4.4 + 16i along c. Depending on the polarisation, it reflects 59% across c and 46% along c, a contrast of 13 points.", "The absorption of a small sphere of it in water has no strong, clear peak between 0.5 and 5 eV, but rises to 66 μm² per μm³ by 5 eV. The sphere's plasmon needs ε₁ near −3.5 and a small ε₂.", "From 1.14 eV to 2.36 eV, ε₁ is negative for one polarisation and positive for another, and that is the widest of several such stretches. But to count as hyperbolic it has to be larger in size than ε₂ in both, and no such range is 0.05 eV wide. Within that stretch it comes nearest at 2.20 eV, where ε is −4.2 + 20i across c and 4.1 + 20i along c."]}, "run_times": {"this_property": ["r²SCAN+rVV10 single point with independent-particle optics (10 atoms, 242 k-points, 121-point k-mesh for the optics, 171 bands, k·p interpolation between the k-points): 72 s on 4 vCPUs (AMD EPYC)."]}}